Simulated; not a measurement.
{"formula": "Ba2CaWO6", "space_group": "I4/m", "property": "band gap under pressure", "method": {"name": "r²SCAN, from cells of slightly less and more volume with the shape and atoms relaxed, at 0 K", "program": "dft", "known_error": "In our tests of r²SCAN on nine mostly stiff crystals without moments, the gap's dE/d ln V was on average 1.0 eV from the measured one and its dE/dP 7 meV per GPa, though a soft crystal's error per GPa can be many times that."}, "notes": ["The slopes leave out spin–orbit coupling, which can change them.", "The remaining notes are on the crystal's structure and ground state.", "In a wide-gap oxide of Ti, V, Nb, Ta, Mo or W, the gap in r²SCAN is typically 0 to 15% below the measured edge of absorption, by our tests."], "caution": "Some of these results are doubtful; see the notes after them.", "structure": {"cell": {"a": 5.928, "c": 8.441}, "sites": [["Ba", "4d", 0, 0.5, 0.25], ["Ca", "2a", 0, 0, 0], ["W", "2b", 0, 0, 0.5], ["O", "4e", 0, 0, 0.2717], ["O", "8h", 0.2443, 0.2998, 0]], "relaxed_in": "r²SCAN", "starting_structure": "a measured one from the Crystallography Open Database"}, "values": {"gap_slope_with_pressure_meV_per_GPa": 12.6, "gap_slope_with_log_volume_eV": -1.56, "least_direct_gap_slope_with_log_volume_eV": -1.78, "hydrostatic_bulk_modulus_GPa": 124}, "ground_state": {"method": "r²SCAN", "program": "dft", "energy_above_hull_meV_per_atom": 0, "band_gap_eV": 3.34, "band_gap_with_spin_orbit_eV": 3.32, "magnetic_order": "none"}, "notes_on_the_results": {"notes": ["With 2% less and more volume (steps of 0.02 in ln V), and the shape and atoms relaxed, the pressure changes by +2.60 and −2.36 GPa, which is a bulk modulus of 124 GPa. Each 1% of volume changes a by 0.34% and c by 0.31%.", "The r²SCAN gap changes by +32 meV when squeezed and by −31 meV when stretched, so dE/d ln V is −1.56 eV and dE/dP is 12.6 meV per GPa.", "The least direct gap changes by +36 meV when squeezed and by −35 meV when stretched, so its dE/d ln V is −1.78 eV and its dE/dP is 14.3 meV per GPa.", "Its elastic constants didn't settle whether the structure is mechanically stable, and these results are for it with its symmetry kept."]}, "run_times": {"this_property": ["r²SCAN relaxation in a fixed cell, 5 runs (10 atoms, 245 k-points): from 7 s (2 steps) to 83 s (8 steps) on 16 vCPUs (AMD EPYC), summing to 2.1 min.", "r²SCAN single point with band energies, 3 runs (10 atoms, 4×4×4 k-mesh, bands at 45 k-points): 8 to 9 s each on 4 vCPUs (AMD EPYC), summing to 25 s.", "Together these used 35 vCPU-minutes."]}}